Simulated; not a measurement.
{"formula": "BaRh2Ge2", "space_group": "I4/mmm", "property": "thermal expansion", "method": {"name": "the quasi-harmonic approximation to first order (Grüneisen's relation), by finite displacements in r²SCAN", "program": "The DFT code for the forces and stresses, with our own scripts for the phonons and their sums", "known_error": "In our test of r²SCAN on 24 metals, mostly elements, which left out unsettled results, the mean coefficient near 300 K was typically 10% from the measured one, and nine in ten were within 27%."}, "notes": ["Wavevectors q are in the reciprocal axes of the conventional cell."], "caution": "The crystal's structure or ground state is in some doubt; see the notes after the results.", "values": {"mean_linear_expansion_at_300_K_1e-6_per_K": null}, "structure": {"cell": {"a": 4.186, "c": 12.213}, "sites": [["Ba", "2a", 0, 0, 0], ["Rh", "4d", 0, 0.5, 0.25], ["Ge", "4e", 0, 0, 0.3513]], "relaxed_in": "r²SCAN", "starting_structure": "a calculated one from the Materials Project"}, "ground_state": {"method": "r²SCAN", "program": "dft", "energy_above_hull_meV_per_atom": 0, "magnetic_order": "none"}, "notes_on_the_results": {"notes": ["The expansion isn't settled, since its modes vary too much over the zone: a set of wavevectors and a finer one give mean linear coefficients of 10.1 and 11.5 × 10⁻⁶/K, and differ by up to 8.0 along an axis. The numbers that follow may be far off, and aren't counted as results. The phonons are frozen waves at 3 special wavevectors, in supercells of up to 20 atoms, with the crystal pulled and pushed by up to 0.8%. As a check, a set that samples the zone more coarsely (one special wavevector, in a supercell of 10 atoms) gives a mean coefficient of 10.1 × 10⁻⁶/K and a mean Grüneisen parameter of 1.01, both at 300 K. Along an axis the two sets' coefficients differ by up to 8.0 × 10⁻⁶/K. Both sets were chosen by the learned potentials PET-OMAD and PET-MAD, which give 12.8 and 10.0 × 10⁻⁶/K for the mean coefficient at 300 K, on structures that the potentials relaxed and DFT didn't.", "At 300 K the mean linear coefficient is 11.5 × 10⁻⁶/K: 8.3 across c and 17.9 along c. The mean coefficient is 9.0 at 100 K, 11.0 at 200 K, 11.7 at 400 K, 11.8 at 500 K and 11.9 at 700 K. By 1000 K its length along an axis has changed by over 1.7%, beyond which this first-order theory isn't trusted. At face value, and if the crystal stays solid, it gives 12.0 at 1000 K, 12.1 at 1300 K and an average of 11.9 from 300 to 1000 K, which isn't counted as a result. The modes and the stiffness are kept as at 0 K, so above 300 K a real crystal's coefficient usually rises further than these do.", "At 300 K the coefficient is the mean Grüneisen parameter, 1.15, times the heat capacity, 1.84 J/(K cm³), over three times the bulk modulus, 61.2 GPa by Reuss's bound, all at the volume that zero-point motion gives at 0 K. The first two multiply to the thermal pressure coefficient, by which the pressure rises at fixed volume: 2.11 MPa/K. The full quasi-harmonic approximation, which lets the crystal soften as it swells, gives 12.3 × 10⁻⁶/K, which is no surer. Here the full approximation takes each frequency as a straight line in the strain. In our test on seven cubic crystals, a fifth to a third of its rise over the first-order value came from that simplification.", "The lowest third of the modes, at 76 cm⁻¹ on average and with 56% of their kinetic energy on Ba, have a Grüneisen parameter of 1.95, and add 6.7 × 10⁻⁶/K to the mean coefficient. For the middle third (152 cm⁻¹, 52% on Rh) those are 0.80 and 2.7, and for the highest (239 cm⁻¹, 58% on Ge) 0.64 and 2.0. In the coarser set of wavevectors the parameters differ from these by up to 0.35, and the frequencies by up to 7%. The electrons add 0.1 × 10⁻⁶/K to the mean coefficient. Modes with a negative Grüneisen parameter cancel 5% of what the rest adds. In the coarser set that share is 7%.", "If the cell were held, the thermal pressure would grow by 2.65 across c and 1.95 along c, in MPa/K. The compliances that turn that into strain, at the volume of 0 K, are S₁₁ + S₁₂ = 6.82, S₁₃ = −5.00 and S₃₃ = 22.7 per TPa.", "Zero-point motion changes the static crystal's volume by +0.31%, and warming to 300 K by a further +0.80%, which makes 21.64 Å³ per atom. That takes the bulk modulus from the static crystal's 62.0 GPa to 59.5. The heat capacity at 300 K is 23.8 J/(K·mol of atoms) at constant volume, and 24.1 at constant pressure. Of each, 0.2 is the electrons'.", "The calculated modes' frequencies follow, in cm⁻¹ at the volume of 0 K, with each one's Grüneisen parameter under an even pressure in brackets. At q = (0, 0, 1/2), which stands for 25.0% of the zone: 2 × 32 (3.17), 38 (1.90), 2 × 81 (2.99), 98 (2.98), 2 × 136 (0.90), 154 (0.59), 209 (0.63), 227 (0.58), 2 × 233 (0.70), 2 × 262 (0.70). At q = (1/2, 0, 0), which stands for 50.0% of the zone: 61 (−1.79), 72 (3.13), 77 (2.17), 91 (2.27), 104 (2.12), 105 (0.94), 108 (1.16), 161 (0.53), 163 (0.52), 224 (0.55), 226 (0.72), 233 (0.53), 239 (0.61), 245 (0.64), 245 (0.66). At q = (1/2, 1/2, 1/2), which stands for 25.0% of the zone: 85 (2.97), 2 × 86 (1.14), 2 × 101 (1.42), 111 (0.78), 119 (0.47), 161 (0.64), 161 (0.66), 2 × 226 (0.71), 2 × 228 (0.56), 247 (0.66), 255 (0.62).", "In DFT the crystal has no imaginary mode at the wavevectors that were calculated for these numbers, near the volume that zero-point motion gives it. The electrons are smeared by 0.25 eV, which can hide an instability that comes from states near the Fermi level. The crystal is stable throughout the zone in the learned potentials PET-OMAD, PET-MAD and PET-OMat, on structures that the potentials relaxed and DFT didn't. In a metal the axes are much less sure than their mean. Left out are defects, melting and other changes of phase, and any anharmonicity beyond the modes' shift with strain.", "A separate calculation of its harmonic spectrum, by frozen waves, found no imaginary mode at its own wavevectors.", "The remaining notes are on the crystal's structure and ground state.", "Learned potentials relaxed some other structures of this formula and put them higher, and DFT didn't calculate them, so one may still be lower."]}, "run_times": {"this_property": ["The learned potential PET-OMAD, relaxation, and quasi-harmonic phonons in supercells (5-atom unit cell): 67 s on 4 vCPUs (Intel Xeon).", "The learned potential PET-MAD, relaxation, and quasi-harmonic phonons in supercells (5-atom unit cell): 77 s on 4 vCPUs (Intel Xeon).", "The learned potential PET-OMat, relaxation, and quasi-harmonic phonons in supercells (5-atom unit cell): 39 s on 4 vCPUs (Intel Xeon).", "r²SCAN single point, 36 runs: from 6 s (5 atoms, 800 k-points) to 25 s (10 atoms, 140 k-points) on 4 vCPUs (AMD EPYC), summing to 11 min.", "r²SCAN single point, 28 runs (20 atoms): from 14 s (60 k-points) to 54 s (72 k-points) on 16 vCPUs, summing to 13 min.", "Together these used 4.5 vCPU-hours."]}}